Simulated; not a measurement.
{"formula": "VCr8", "space_group": "I4/mmm", "property": "relaxed structure and formation energy", "method": {"name": "r²SCAN", "program": "dft", "known_error": "On magnetic metals in our tests, it missed measured formation enthalpies by 0.08 eV per atom and volumes by 2% on average. Its competing phases and elements may have used any of our builds. Put on one zero, their energies agreed within 0.13 meV per atom in nine of ten, but about one magnetic run in fifty ended in another state."}, "notes": ["A learned potential took the relaxation's first steps, and DFT finished it. No distortion of lower symmetry was looked for, except any that an order of spins or orbitals brings, so the crystal may be unstable against one.", "The hull is built from a list of measured and predicted phases of these elements, in the same method. Most of those were relaxed by a learned potential and then loosely by DFT, which in a few left the potential's cell as it was.", "In our tests the cohesive energies of 22 transition metals missed by 0.4 eV per atom on average, and a compound carries its elements' errors in proportion.", "The states at the Fermi level are averaged over about 0.1 eV.", "A label such as Cr1 counts that element's sites, in the structure's order.", "The formation energy is relative to bcc V and antiferromagnetic bcc Cr.", "Our list of phases has no other structure of this formula, so none was compared.", "r²SCAN puts the magnetic metals Cr, Fe and Co too low in energy beside many of their compounds, so one that has been made can seem unstable, most of all where that element is among its competing phases. In our tests, the formation energies of CoSb, Co₂P, Zr₂Co, HfCo₂, FeGe, FeSi and Cr₃Si lay about 0.1 to 0.2 eV per atom above measured ones, but those of Pt's alloys with Cr or Fe (CrPt₃, FePt, FePt₃ and Fe₃Pt) lay about as far below.", "r²SCAN can give a metal moments that are too large, or that the real one lacks, and can choose the wrong order."], "values": {"formation_energy_eV_per_atom": 0.006, "energy_above_hull_meV_per_atom": 6, "cohesive_energy_eV_per_atom": 3.61, "band_gap_eV": 0.0, "states_at_fermi_level_per_eV_per_atom": 0.33, "unenhanced_sommerfeld_coefficient_mJ_per_K2_per_mol_of_atoms": 0.78, "density_g_per_cm3": 6.65, "volume_Å3_per_atom": 12.94, "magnetic_order": "antiferromagnetic", "kind_of_order_is_decided_in_this_method": true, "net_moment_μB_per_formula_unit": 0.0, "dimensions_of_bonding": 3, "is_polar": false, "nearest_neighbours_Å": {"Cr–Cr": 2.55, "V–Cr": 2.57}, "neighbours": {"V": "12 Cr (8 at 2.57 and 4 at 2.97 Å) and 2 V at 2.94 Å", "Cr1": "12 Cr (6 at 2.55 to 2.57 and 6 at 2.94 to 2.98 Å) and 2 V at 2.57 Å", "Cr2": "13 Cr (8 at 2.56 to 2.57 and 5 at 2.94 to 2.96 Å) and 1 V at 2.97 Å"}, "lowest_mixture_of_other_formulas": [{"formula": "Cr", "share_of_atoms": 0.889}, {"formula": "V", "share_of_atoms": 0.111}], "energy_above_that_mixture_meV_per_atom": 6}, "structure": {"cell": {"a": 8.895, "c": 2.945}, "sites": [["V", "2a", 0, 0, 0], ["Cr", "8h", 0.3325, 0.3325, 0], ["Cr", "8i", 0.3339, 0, 0]], "relaxed_in": "r²SCAN", "before_relaxation": {"source": "a calculated one from the Alexandria database", "space_group": "I4/mmm", "cell": {"a": 8.594, "c": 2.859}, "sites": [["V", "2a", 0, 0, 0], ["Cr", "8h", 0.3313, 0.3313, 0], ["Cr", "8i", 0.3344, 0, 0]]}}, "run_times": {"relaxation_and_ground_state": ["The learned potential PET-OMat, first guess at the structure, which DFT may not use (9 atoms): 8 s on 4 vCPUs (AMD EPYC).", "r²SCAN single point, 45 runs: from 6 s (9 atoms, 81 k-points, spin-polarised) to 2.1 min (9 atoms, 375 k-points, spin-polarised, light settings) on 4 vCPUs, summing to 30 min.", "r²SCAN single point, 2 runs (spin-polarised, light settings): 9 s (18 atoms, 160 k-points) and 11 s (9 atoms, 375 k-points) on 16 vCPUs (AMD EPYC).", "r²SCAN single point (18 atoms, 160 k-points, spin-polarised, light settings): 4 s on one H100 GPU.", "r²SCAN relaxation, 5 runs: from 14 s (9 atoms, 375 k-points, 5 steps) to 1.9 min (18 atoms, 162 k-points, spin-polarised, 7 steps) on 4 vCPUs, summing to 4.7 min.", "r²SCAN single point, 4 runs (9 atoms, spin-polarised, light settings): from 99 s (320 k-points) to 4.7 min (375 k-points) on 4 vCPUs (Intel Xeon), summing to 10 min.", "r²SCAN single point (9 atoms, 375 k-points, spin-polarised, light settings): 25 s on 16 vCPUs (Intel Xeon Platinum 8488C).", "r²SCAN single point with band energies (18 atoms, 352 k-points, bands at 106 k-points, spin-polarised): 75 s on 4 vCPUs (Intel Xeon 6975P-C).", "Together these used 3.3 vCPU-hours and 4 s of an H100."]}}